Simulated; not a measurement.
{"title": "Later ligand exchange, on amorphous SiO₂ with 4.1 OH per nm²: first PCl₃ binds at O–H and loses Cl as HCl; and in this step the grafted group loses Cl as HCl to another O–H", "sort": "later ligand exchange", "process": "Steps of this sort occur in a precursor's half-cycle of atomic layer deposition. These molecules and this surface are one of many combinations that were calculated for comparison, and need not be a working process.", "equation": "O–H* + O–PCl₂* → (O)₂PCl* + HCl", "notation": "A star marks what is bound to the surface. The atoms before a grafted atom count the surface's hydrogens that its ligands have taken, and it may be bonded to more.", "surface": "amorphous SiO₂ with 4.1 OH per nm², carrying the product of O–H* + PCl₃ → O–PCl₂* + HCl. Its P atom is bonded to one O of the face's own", "molecules": ["PCl₃, phosphorus trichloride", "HCl, hydrogen chloride"], "series": [{"series": "on amorphous SiO₂ with 4.1 OH per nm²: first MCl₃ binds at O–H and loses Cl as HCl; and in this step the grafted group loses Cl as HCl to another O–H", "what_changes": "the central atom M", "here": "P"}, {"series": "on amorphous SiO₂ with 4.1 OH per nm²: first PL₃ binds at O–H and loses L as HL; and in this step the grafted group loses L as HL to another O–H", "what_changes": "the ligand L", "here": "Cl"}, {"series": "on amorphous SiO₂ with 4.1 OH per nm²: first a precursor of P binds at O–H and loses Cl as HCl; and in this step the grafted group loses Cl as HCl to another O–H", "what_changes": "the rest of the precursor", "here": "PCl₃"}], "method": {"slab": "The slab was cut from a glass that the learned potential PET-MAD-S 1.6 quenched from the melt, and that r²SCAN+rVV10 relaxed to zero stress. Its lower part is held, and the cut bonds there are capped with H or OH. That potential chose which silanols to condense, and annealed the top, and r²SCAN+rVV10 then chose among several forms. This is one patch of 1.5 nm² of one glass, whose sites differ from each other and from other patches'. It has strained small rings, and hollows about 5 Å deep. The first exchange was kept to silanols with another Si's within 3.2 Å, so that a second is in reach. For this record DFT relaxed all but the 34 held atoms of the slab's 103 (Si₂₉PH₁₁O₆₀Cl₂), in a periodic cell of 12.05 by 12.04 Å at 91° (1.45 nm²) that is 25 Å high.", "dft": "Plane-wave PAW DFT in our DFT code, with a cutoff of 540 eV (around which the plane waves fade out), the Γ point alone, Gaussian smearing of 0.01 eV and a dipole correction. Each gas is one molecule in a box, at the same cutoff. Structures were converged on r²SCAN+rVV10's own forces, to 0.03 eV/Å unless a doubt says otherwise, by our optimiser, in which a learned potential only chooses the next point. Each energy is then a single point with a search for lower electronic states, magnetic ones included. The values in HSE06-D3(BJ), rev-vdW-DF2, RPBE and ωB97M-V are such single points on r²SCAN+rVV10's structures, and not those methods' own minima or saddles. RPBE has no dispersion term, so can put a state that dispersion binds, as it does a large adsorbed molecule, far too high.", "search": "Paths were searched with the potential PET-MAD (PET-MAD-S 1.6, learned from r²SCAN without spin), with D3(BJ) added. From 12 choices of reacting atoms it relaxed 253 poses with the bonds half made, tried to climb from 38 of them to saddles, and drove the bonds from 20 other starts, and found 36 paths, repeats included. The choices were of these sorts: at an OH bonded to one Si, with that group's own hydrogen; at an OH bonded to one Si, whose proton is passed on by an OH bonded to one Si. A second learned potential made 169 further searches for saddles. 7 of the lowest paths were then tried in DFT. The record gives one that runs downhill from the gas if there is one, and otherwise the lowest, preferring those without side reactions. Each saddle has a negative curvature in DFT, and was followed down on both sides. A lower path, or another reaction altogether, may exist.", "clusters": "A value “on a cluster” is the slab's in ωB97M-V, plus the named method's less ωB97M-V's on H9Cl2O3PSi2, which is cut from each structure around the reacting atoms, with H on its 7 cut bonds. A gas is its own cluster. Those runs are our DFT code's, all-electron and scalar-relativistic, with the functionals in x2c-TZVPPall with added diffuse functions, and with no counterpoise correction. CCSD(T) is on restricted Hartree–Fock orbitals, with a frozen core and frozen natural orbitals, in x2c-TZVPPall, and MP2 adds the step to x2c-QZVPPall with diffuse functions, without extrapolating. Whatever the cluster leaves out, such as most of a molecule's binding by dispersion, stays the hybrid's. As a test of the cut, the change from r²SCAN+rVV10 to ωB97M-V in the barrier differs by 0.01 eV between cluster and slab, or 1% of that value.", "zero_point_terms": "They are harmonic, from the vibrations of 10 atoms at and around the reacting bonds, with all the others held. Each is for r²SCAN+rVV10's own states, and needn't suit a method whose value is between others.", "warnings": "The optimiser's points go through the program's interface for dynamics, which can warn of a trajectory's energy whenever the search jumps to an unrelated structure. A real change of electronic state at a given structure shows against its single point, and is then listed as a doubt."}, "known_errors": ["This sort of step missed our check against measurements. Against 4 measured apparent activation energies, of silanes with silica's OH and of water with Al–CH₃, with zero-point terms added, r²SCAN+rVV10 was off by 0.27 eV on average (31% of their mean size), and too low in 2. On the same structures the error was 0.26 eV (30%) in HSE06-D3(BJ), 0.28 eV (33%) in rev-vdW-DF2, 0.48 eV (56%) in RPBE. Of 5 differences over 0.3 eV between those cases, r²SCAN+rVV10 had the right sign in 3, and was off by 0.45 eV (55%) on average. One reference was measured in supercritical CO₂, and one is our slope through two measured rates. No barrier of a metal precursor, or on a nitride, was checked. As a rough test of energies, one molecule's ligand exchanges in r²SCAN+rVV10 released this share of a whole cycle's measured heat, which includes the film's condensation: 72% for Al₂O₃.", "In 97 random steps of this kind, searched with one potential, a second search with twice the tries found a path more than 0.1 eV lower, or one with no barrier, in 16, where barriers averaged 0.9 eV. Three slower ones hadn't ended, and neither search can find a mechanism that wasn't among its routes.", "On our structures, mostly of non-metals, VASP's single points repeated 133 of r²SCAN+rVV10's barriers to 0.008 eV on average (1% of their mean size), and 159 reaction energies to 0.012 eV (1%). A finer k-mesh moved such values by under 0.01 eV on average (under 1%), and by 0.17 eV at most.", "Energies are electronic ones, extrapolated to no smearing, with no zero-point, thermal or entropy terms and no spin–orbit coupling. They hold for this slab and coverage, and the slab's size wasn't varied for this case."], "reacting_bonds": {"site_and_mechanism": "at an OH bonded to one Si, whose proton is passed on by an OH bonded to one Si", "bonds_to_form": ["H99–Cl103", "P101–O96", "H97–O98"], "bonds_to_break": ["O98–H99", "P101–Cl103", "O96–H97"]}, "outcome": "One saddle was found on the path.", "values": [{"quantity": "barrier", "definition": "The energy of the saddle less that of the surface before the step. The path itself starts 0.04 eV above the latter, and no barrier between those two was calculated.", "eV": {"r²SCAN+rVV10": 1.25, "CCSD(T) on a cluster": 1.48, "HSE06-D3(BJ)": 1.35, "rev-vdW-DF2": 1.03, "RPBE": 0.96, "ωB97M-V": 1.4}, "agreement": "The slab's 4 methods with dispersion span 0.37 eV, or 30% of r²SCAN+rVV10's value.", "zero_point_term_to_add_eV": {"r²SCAN+rVV10": -0.03}}, {"quantity": "reverse barrier", "definition": "The energy of the saddle less that of the path's end.", "eV": {"r²SCAN+rVV10": 1.23, "CCSD(T) on a cluster": 1.58, "HSE06-D3(BJ)": 1.34, "rev-vdW-DF2": 1.02, "RPBE": 1.14, "ωB97M-V": 1.45}, "agreement": "The slab's 4 methods with dispersion span 0.43 eV, or 35% of r²SCAN+rVV10's value.", "zero_point_term_to_add_eV": {"r²SCAN+rVV10": 0.04}}, {"quantity": "reaction energy", "definition": "The energy of the products apart less that of the surface before the step. It's negative where the step releases energy. The surface after was relaxed from this path's end, and may not be in its lowest form.", "eV": {"r²SCAN+rVV10": 0.38, "CCSD(T) on a cluster": 0.2, "HSE06-D3(BJ)": 0.37, "rev-vdW-DF2": 0.34, "RPBE": -0.12, "ωB97M-V": 0.26}, "agreement": "The slab's 4 methods with dispersion agree on the sign, and span 0.12 eV, or 32% of r²SCAN+rVV10's value. RPBE, without dispersion, has the opposite sign to r²SCAN+rVV10.", "zero_point_term_to_add_eV": {"r²SCAN+rVV10": -0.12}}, {"quantity": "reaction energy to the lowest product found", "definition": "The same equation's energy, to the lowest product of a separate search over sites and conformers, which a learned potential proposed and DFT relaxed. No path to that product was calculated. This case's series take this value. Its route or site, before it relaxed: at an OH bonded to one Si, whose proton is passed on by an OH bonded to one Si. In it O96 is bonded to P101 and Si72; H97 is bonded to O98; O98 is bonded to H97 and Si74; P101 is bonded to O100, O96 and Cl103. It's the lower of the two in r²SCAN+rVV10, but in RPBE the product of the plain reaction energy lies lower.", "eV": {"r²SCAN+rVV10": 0.32, "HSE06-D3(BJ)": 0.36, "rev-vdW-DF2": 0.33, "RPBE": 0.09, "ωB97M-V": 0.2}, "agreement": "The slab's 4 methods with dispersion agree on the sign, and span 0.16 eV, or 50% of r²SCAN+rVV10's value. RPBE, without dispersion, has the same sign as r²SCAN+rVV10."}, {"quantity": "reaction energy before anything leaves", "definition": "The energy of the path's end less that of the surface before the step.", "eV": {"r²SCAN+rVV10": 0.02, "CCSD(T) on a cluster": -0.11, "HSE06-D3(BJ)": 0.01, "rev-vdW-DF2": 0.0, "RPBE": -0.18, "ωB97M-V": -0.05}, "agreement": "The slab's 4 methods with dispersion lie on both sides of zero, and span 0.07 eV.", "zero_point_term_to_add_eV": {"r²SCAN+rVV10": -0.06}}, {"quantity": "desorption energy of what leaves", "definition": "The energy of the products apart less that of the path's end. It includes the surface's relaxation afterwards, and no barrier to it was searched for.", "eV": {"r²SCAN+rVV10": 0.36, "CCSD(T) on a cluster": 0.31, "HSE06-D3(BJ)": 0.36, "rev-vdW-DF2": 0.33, "RPBE": 0.06, "ωB97M-V": 0.32}, "agreement": "The slab's 4 methods with dispersion agree on the sign, and span 0.04 eV, or 11% of r²SCAN+rVV10's value. RPBE, without dispersion, has the same sign as r²SCAN+rVV10.", "zero_point_term_to_add_eV": {"r²SCAN+rVV10": -0.06}}], "rate_constants": {"about": "log₁₀ of rates in s⁻¹ over one saddle at one site, by harmonic transition-state theory. Each takes its method's energies, and r²SCAN+rVV10's quantum vibrations of the atoms that the zero-point terms cover, with those under 50 cm⁻¹ raised to that. The spread is that of the methods with dispersion. It isn't the whole error, since tunnelling, other paths, anharmonic motion and the other atoms' entropy are left out. None is given where a barrier is too low for the theory, or from a molecule that the method binds by under 3kT. They haven't been checked against measurements, and aren't rates of growth or etching.", "tables": [{"of": "From the surface before the step over the saddle.", "rates": [{"celsius": 100, "log10_per_second": {"r²SCAN+rVV10": -4.2, "CCSD(T) on a cluster": -7.3, "HSE06-D3(BJ)": -5.6, "rev-vdW-DF2": -1.3, "RPBE": -0.3, "ωB97M-V": -6.3}, "spread_in_decades": 6.0}, {"celsius": 200, "log10_per_second": {"r²SCAN+rVV10": -0.8, "CCSD(T) on a cluster": -3.2, "HSE06-D3(BJ)": -1.9, "rev-vdW-DF2": 1.5, "RPBE": 2.3, "ωB97M-V": -2.4}, "spread_in_decades": 4.7}, {"celsius": 300, "log10_per_second": {"r²SCAN+rVV10": 1.5, "CCSD(T) on a cluster": -0.5, "HSE06-D3(BJ)": 0.6, "rev-vdW-DF2": 3.4, "RPBE": 4.0, "ωB97M-V": 0.1}, "spread_in_decades": 3.9}, {"celsius": 400, "log10_per_second": {"r²SCAN+rVV10": 3.1, "CCSD(T) on a cluster": 1.3, "HSE06-D3(BJ)": 2.3, "rev-vdW-DF2": 4.7, "RPBE": 5.2, "ωB97M-V": 1.9}, "spread_in_decades": 3.4}]}, {"of": "Backwards from the path's end over the saddle. The molecule can desorb instead, so this doesn't rank gases by how readily they react.", "rates": [{"celsius": 100, "log10_per_second": {"r²SCAN+rVV10": -5.1, "CCSD(T) on a cluster": -9.9, "HSE06-D3(BJ)": -6.6, "rev-vdW-DF2": -2.4, "RPBE": null, "ωB97M-V": -8.1}, "spread_in_decades": 7.5}, {"celsius": 200, "log10_per_second": {"r²SCAN+rVV10": -1.5, "CCSD(T) on a cluster": -5.3, "HSE06-D3(BJ)": -2.7, "rev-vdW-DF2": 0.7, "RPBE": null, "ωB97M-V": -3.9}, "spread_in_decades": 6.0}, {"celsius": 300, "log10_per_second": {"r²SCAN+rVV10": 0.8, "CCSD(T) on a cluster": -2.3, "HSE06-D3(BJ)": -0.1, "rev-vdW-DF2": 2.6, "RPBE": null, "ωB97M-V": -1.1}, "spread_in_decades": 4.9}, {"celsius": 400, "log10_per_second": {"r²SCAN+rVV10": 2.5, "CCSD(T) on a cluster": -0.2, "HSE06-D3(BJ)": 1.7, "rev-vdW-DF2": 4.0, "RPBE": null, "ωB97M-V": 0.8}, "spread_in_decades": 4.2}]}]}, "states": {"about": "All of these are r²SCAN+rVV10's, unless a key names another method. An atom's number is its place in the cell, and a bonded neighbour is any atom within about 1.3 times the sum of the covalent radii, which at a saddle can be a mere contact. Energies count from the surface before the step, with any arriving gas far away. An imaginary wavenumber is from DFT's curvature along a direction that the optimiser's model gave, so its size is a lower limit. Stiff vibrations are the harmonic ones above 1300 cm⁻¹, of the atoms around the reacting bonds alone. A slab's gap and edges are those of the whole thin slab at its k-points, surface states and underside included, so they aren't the material's own. Where a molecule has no bound empty level, its LUMO is a state of its box. The dipole is the whole cell's, and is positive where its positive end is on top.", "in_order": [{"state": "the surface before the step", "is": "a minimum", "energy_eV": 0.0, "lengths_Å": {"H99–Cl103": 5.23, "P101–O96": 2.82, "H97–O98": 1.71, "O98–H99": 0.96, "P101–Cl103": 2.13, "O96–H97": 0.97}, "stiff_vibrations_per_cm": [3543, 3830], "bonded_neighbours_Å": {"O96": "H97 0.97, Si72 1.60", "H97": "O96 0.97", "O98": "H99 0.96, Si74 1.62", "H99": "O98 0.96", "P101": "O100 1.59, Cl102 2.07, Cl103 2.13", "Cl103": "P101 2.13"}, "bader_charges_e": {"O96": -1.5, "H97": 0.66, "O98": -1.44, "H99": 0.63, "P101": 1.88, "Cl103": -0.54}, "gap_eV": {"r²SCAN+rVV10": 5.14, "HSE06-D3(BJ)": 6.03}, "band_edges_from_the_vacuum_eV": {"r²SCAN+rVV10": {"highest_filled": -7.35, "lowest_empty": -2.21}, "HSE06-D3(BJ)": {"highest_filled": -7.93, "lowest_empty": -1.9}}, "dipole_e_Å": -0.65}, {"state": "the path's start", "is": "a minimum", "energy_eV": 0.04, "lengths_Å": {"H99–Cl103": 2.57, "P101–O96": 3.0, "H97–O98": 1.72, "O98–H99": 0.96, "P101–Cl103": 2.12, "O96–H97": 0.97}}, {"state": "the saddle", "is": "a saddle", "energy_eV": 1.25, "lengths_Å": {"H99–Cl103": 2.27, "P101–O96": 2.21, "H97–O98": 1.63, "O98–H99": 0.98, "P101–Cl103": 2.5, "O96–H97": 1.0}, "angles_deg": {"O98–H99–Cl103": 155, "P101–Cl103–H99": 81, "Cl103–P101–O96": 104, "H97–O96–P101": 107, "H99–O98–H97": 101, "O96–H97–O98": 160}, "imaginary_wavenumber_per_cm": 79, "stiff_vibrations_per_cm": [3100, 3442], "bonded_neighbours_Å": {"O96": "H97 1.00, Si72 1.63, P101 2.21", "H97": "O96 1.00", "O98": "H99 0.98, Si74 1.63", "H99": "O98 0.98", "P101": "O100 1.59, O96 2.21, Cl102 2.13, Cl103 2.50", "Cl103": "P101 2.50"}, "bader_charges_e": {"O96": -1.45, "H97": 0.68, "O98": -1.46, "H99": 0.63, "P101": 1.82, "Cl103": -0.62}, "gap_eV": {"r²SCAN+rVV10": 2.83, "HSE06-D3(BJ)": 3.66}, "dipole_e_Å": -0.88}, {"state": "the path's end", "is": "a minimum", "energy_eV": 0.02, "lengths_Å": {"H99–Cl103": 1.31, "P101–O96": 1.65, "H97–O98": 0.97, "O98–H99": 1.86, "P101–Cl103": 3.9, "O96–H97": 1.87}, "stiff_vibrations_per_cm": [2605, 3664], "bonded_neighbours_Å": {"O96": "P101 1.65, Si72 1.65", "H97": "O98 0.97", "O98": "H97 0.97, Si74 1.62", "H99": "Cl103 1.31", "P101": "O100 1.61, O96 1.65, Cl102 2.08", "Cl103": "H99 1.31"}, "bader_charges_e": {"O96": -1.62, "H97": 0.64, "O98": -1.46, "H99": 0.38, "P101": 2.14, "Cl103": -0.39}, "gap_eV": {"r²SCAN+rVV10": 5.35, "HSE06-D3(BJ)": 6.17}, "dipole_e_Å": -0.86}, {"state": "the surface after the step", "is": "a minimum", "lengths_Å": {"P101–O96": 1.64, "H97–O98": 0.96, "O96–H97": 1.95}, "stiff_vibrations_per_cm": [3790], "bonded_neighbours_Å": {"O96": "P101 1.64, Si72 1.65", "H97": "O98 0.96", "O98": "H97 0.96, Si74 1.60", "P101": "O100 1.61, O96 1.64, Cl102 2.08"}, "bader_charges_e": {"O96": -1.62, "H97": 0.63, "O98": -1.46, "P101": 2.14}, "gap_eV": {"r²SCAN+rVV10": 5.45, "HSE06-D3(BJ)": 6.27}, "band_edges_from_the_vacuum_eV": {"r²SCAN+rVV10": {"highest_filled": -7.66, "lowest_empty": -2.21}, "HSE06-D3(BJ)": {"highest_filled": -8.25, "lowest_empty": -1.98}}, "dipole_e_Å": -0.74}, {"state": "the leaving gas", "is": "a molecule of HCl", "lengths_Å": {"H99–Cl103": 1.28}, "stiff_vibrations_per_cm": [2970], "bonded_neighbours_Å": {"H99": "Cl103 1.28", "Cl103": "H99 1.28"}, "bader_charges_e": {"H99": 0.29, "Cl103": -0.29}, "homo_lumo_gap_eV": {"r²SCAN+rVV10": 7.77, "HSE06-D3(BJ)": 8.29}}]}, "structures": {"about": "Positions in Å of the reacting groups and the atoms that hold them, with the vacuum along +z. The slab is periodic in its plane, so two bonded atoms may be printed a cell apart. The minima and saddles are r²SCAN+rVV10's.", "the path's start": "Si72 8.22 6.43 14.73; Si74 7.45 1.82 14.85; O96 8.42 5.12 15.62; H97 7.77 4.40 15.74; O98 7.31 2.79 16.15; H99 7.93 2.65 16.87; O100 11.33 5.35 15.88; P101 10.84 5.25 17.40; Cl102 12.67 5.17 18.34; Cl103 10.37 3.19 17.49", "the saddle": "Si72 8.22 6.61 14.69; Si74 7.55 1.83 14.84; O96 8.38 5.34 15.70; H97 7.92 4.45 15.75; O98 7.68 2.87 16.09; H99 8.43 2.70 16.70; O100 11.03 5.47 16.01; P101 10.00 5.31 17.20; Cl102 10.22 7.27 18.00; Cl103 10.56 2.89 17.46", "the path's end": "Si72 8.27 6.48 14.69; Si74 7.36 1.84 14.83; O96 8.57 5.09 15.54; H97 7.42 3.70 16.03; O98 7.27 2.75 16.16; H99 8.28 2.00 17.52; O100 11.07 5.33 15.71; P101 9.84 4.68 16.51; Cl102 9.58 6.10 18.02; Cl103 9.06 1.32 18.33"}, "run_times": ["search for the lowest product with the learned potential PET-MAD and D3(BJ), 2 runs (103 to 105 atoms): 550 to 612 s each on 16 vCPUs (AMD EPYC, Intel Xeon).", "first guesses at the step's saddles with the learned potential PET-MAD and D3(BJ), 2 runs (103 to 105 atoms): 388 to 475 s each on 16 vCPUs (AMD EPYC).", "relaxations with a learned potential, and not DFT, 2 runs (101 to 103 atoms): 22 to 37 s each on one shared H100.", "checks of the proposed structures with the learned potential PET-MAD and D3(BJ), 3 runs (103 to 105 atoms): 42 to 154 s each on 8 vCPUs (AMD EPYC, Intel Xeon).", "r²SCAN+rVV10 relaxation in our DFT code, with the learned potential PET-MAD choosing the steps, 11 runs (101 to 103 atoms): 33 to 102 s each on 16 vCPUs (AMD EPYC, Intel Xeon).", "r²SCAN+rVV10 single point in our DFT code, with a search for lower electronic states, 14 runs (101 to 103 atoms): 40 to 97 s each on 16 vCPUs (AMD EPYC, AMD EPYC 9755, Intel Xeon, Intel Xeon 6975P-C).", "r²SCAN+rVV10 relaxation of a molecule in our DFT code, with the learned potential PET-MAD choosing the steps, 2 runs (2 to 4 atoms): 13 to 40 s each on 8 vCPUs (AMD EPYC, Intel Xeon).", "r²SCAN+rVV10 single point of a molecule in our DFT code, with a search for lower electronic states, 2 runs (2 to 4 atoms): 21 to 46 s each on 8 vCPUs (AMD EPYC, Intel Xeon).", "search for the step's paths with the learned potential PET-MAD and D3(BJ) (103 atoms): 4,326 s on 16 vCPUs (Intel Xeon).", "searches for saddles and their ends with a learned potential, and not DFT, 3 runs (103 atoms): 54 to 245 s each on one shared H100.", "turning groups about their bonds, with no energies: 3 s on 4 vCPUs (AMD EPYC).", "r²SCAN+rVV10 search for saddles and their ends in our DFT code, with the learned potential PET-MAD choosing the steps (103 atoms): 965 s on 16 vCPUs (Intel Xeon).", "rev-vdW-DF2 single point in our DFT code, with a search for lower electronic states, 2 runs (101 to 103 atoms): 44 to 65 s each on 16 vCPUs (Intel Xeon, Intel Xeon 6975P-C).", "RPBE single point in our DFT code, with a search for lower electronic states, 2 runs (101 to 103 atoms): 19 to 31 s each on 16 vCPUs (AMD EPYC).", "HSE06-D3(BJ) single point in our DFT code, with a search for lower electronic states, 2 runs (101 to 103 atoms): 13 to 28 s each on one H100.", "ωB97M-V single point in our DFT code, with a search for lower electronic states, 2 runs (101 to 103 atoms): 24 to 41 s each on one H100.", "rev-vdW-DF2 single point of a molecule in our DFT code, with a search for lower electronic states (2 atoms): 13 s on 8 vCPUs (AMD EPYC).", "RPBE single point of a molecule in our DFT code, with a search for lower electronic states (2 atoms): 7 s on 8 vCPUs (AMD EPYC).", "HSE06-D3(BJ) single point of a molecule in our DFT code, with a search for lower electronic states (2 atoms): 33 s on 8 vCPUs (Intel Xeon).", "ωB97M-V single point of a molecule in our DFT code, with a search for lower electronic states (2 atoms): 37 s on 8 vCPUs (AMD EPYC).", "rev-vdW-DF2 single points on 3 structures in our DFT code, with a search for lower electronic states (103 atoms): 184 s on 16 vCPUs (AMD EPYC).", "RPBE single points on 3 structures in our DFT code, with a search for lower electronic states (103 atoms): 93 s on 16 vCPUs (AMD EPYC).", "HSE06-D3(BJ) single points on 3 structures in our DFT code, with a search for lower electronic states (103 atoms): 74 s on one H100.", "ωB97M-V single points on 3 structures in our DFT code, with a search for lower electronic states (103 atoms): 75 s on one H100.", "r²SCAN+rVV10 force constants by finite differences in our DFT code, 4 runs (101 to 103 atoms): 427 to 877 s each on 16 vCPUs (AMD EPYC, AMD EPYC 9755, Intel Xeon).", "r²SCAN+rVV10 force constants by finite differences in our DFT code (2 atoms): 30 s on 8 vCPUs (AMD EPYC 9755).", "single points of a molecule or a capped cluster in HSE06-D3(BJ), ωB97M-V, r²SCAN+rVV10, in a triple-zeta basis, in our DFT code, 5 runs (2 to 17 atoms): 5 to 25 s each on 8 vCPUs (Intel Xeon).", "CCSD(T) of a molecule or a capped cluster in a triple-zeta basis, with MP2 in a quadruple-zeta one, in our DFT code, 4 runs (15 to 17 atoms): 46 to 83 s each on 16 vCPUs (AMD EPYC, AMD EPYC 9755, Intel Xeon).", "CCSD(T) of a molecule or a capped cluster in a triple-zeta basis, with MP2 in a quadruple-zeta one, in our DFT code (2 atoms): 5 s on 8 vCPUs (Intel Xeon)."]}